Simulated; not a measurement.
{"formula": "Cs3La(AsO4)2", "space_group": "P-3m1", "property": "spin–orbit splittings at the band edges", "method": {"name": "r²SCAN with spin–orbit coupling", "program": "dft", "known_error": "In our tests on 11 semiconductors with no atom heavier than tellurium, r²SCAN's split-off energies were typically 5% under the measured ones (in Carrier and Wei, arXiv:cond-mat/0403409), while its gaps are usually too narrow, and its spin splittings have had only one test against measurement (Sakano et al., arXiv:1205.3005)."}, "notes": ["The bands, and so the gap, were made self-consistent with spin–orbit coupling, with no atom moved.", "The crystal has an inversion, which with time reversal keeps every level twofold, so no band's spins are split.", "The remaining notes are on the crystal's structure and ground state.", "The gap in r²SCAN is typically 20 to 30% too narrow, by our tests."], "values": {"r²SCAN_gap_without_the_coupling_eV": 4.87, "r²SCAN_gap_with_the_coupling_eV": 4.85, "valence_top_at": "Γ", "conduction_bottom_at": "Γ", "valence_spin_splitting_meV": 0, "valence_spin_splitting_coefficient_α_eV_Å": 0, "conduction_spin_splitting_meV": 0, "conduction_spin_splitting_coefficient_α_eV_Å": 0}, "structure": {"cell": {"a": 6.167, "c": 8.587}, "sites": [["Cs", "1a", 0, 0, 0], ["Cs", "2d", "1/3", "2/3", 0.2559], ["La", "1b", 0, 0, 0.5], ["As", "2d", "1/3", "2/3", 0.7298], ["O", "2d", "1/3", "2/3", 0.9233], ["O", "6i", 0.1837, 0.8163, 0.6604]], "relaxed_in": "r²SCAN", "starting_structure": "a calculated one from the Alexandria database"}, "ground_state": {"method": "r²SCAN", "program": "dft", "energy_above_hull_meV_per_atom": 0, "magnetic_order": "none"}, "notes_on_the_results": {"notes": ["Without the coupling, neither edge is a threefold level that lies clear of the other bands, so no split-off energy is given."]}, "run_times": {"this_property": ["r²SCAN+SOC single point with band energies (14 atoms, 36 k-points, with a search for the band edges over many further k-points): 12 s on 16 vCPUs (AMD EPYC)."]}}